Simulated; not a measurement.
{"formula": "Zn3In2Te6", "space_group": "R3", "property": "Seebeck coefficient against doping and temperature", "of": {"carriers": "holes"}, "method": {"name": "Boltzmann equation at a constant relaxation time, on HSE06's bands with spin–orbit coupling, as our own script fitted them to its levels and r²SCAN's", "program": "The DFT code and BoltzTraP2 26.3.1", "known_error": "In our tests on 16 doped crystals with gaps under 1 eV in r²SCAN, it missed 66 measured coefficients by 20 μV/K in the median, and nine in ten by under 70."}, "notes": ["BoltzTraP2 interpolated the bands from 116 k-points that symmetry leaves distinct, and misses further points near the edges by about 1 meV.", "Each mass is that of one parabolic band with as many holes and the same conductivity or Seebeck coefficient.", "The values without an axis are for grains of all orientations side by side.", "While one sign of carrier conducts, the coefficient depends on how the relaxation time changes with energy, and not on its length. The second set of values has scattering in proportion to the density of states, which in doped crystals missed measurements by more, nearly always falling short, and sometimes had the wrong sign.", "The highest power factor is sought among the dopings of 10¹⁷ to 10²¹ per cm³ that give the coefficient the carriers' own sign, and leave the Fermi level within 0.5 eV of the gap.", "Doping only moves the Fermi level in the static crystal's bands, which is crude at 10²¹ per cm³. Phonon drag and polarons are left out, and whether the crystal can be so doped or so heated isn't calculated.", "The remaining notes are on the crystal's structure and ground state.", "The gap in r²SCAN+rVV10 is typically 20 to 30% too narrow, by our tests.", "With spin–orbit coupling a gap in r²SCAN+rVV10 is usually too narrow, so it needn't be nearer the real one than the gap without."], "values": {"net_doping_per_cm3": [1e+18, 1e+19, 1e+20, 1e+21], "seebeck_coefficient_microvolt_per_K": {"300 K": [464, 274, 110, 28], "600 K": [563, 367, 181, 54], "900 K": [618, 421, 229, 77]}, "seebeck_coefficient_with_scattering_by_density_of_states_microvolt_per_K": {"300 K": [373, 196, 75, 10], "600 K": [496, 302, 132, 19], "900 K": [550, 359, 174, 31]}, "seebeck_coefficient_by_axis_microvolt_per_K": {"a": {"300 K": [453, 265, 108, 28], "600 K": [559, 362, 179, 53], "900 K": [615, 418, 227, 76]}, "c": {"300 K": [490, 293, 115, 28], "600 K": [573, 375, 185, 55], "900 K": [623, 426, 232, 79]}}, "conductivity_over_relaxation_time_1e18_per_ohm_m_s": {"300 K": [0.046, 0.45, 4.4, 36], "600 K": [0.043, 0.43, 4.2, 35], "900 K": [0.041, 0.41, 4.0, 33]}, "conductivity_over_relaxation_time_by_axis_1e18_per_ohm_m_s": {"a": {"300 K": [0.048, 0.47, 4.3, 34], "600 K": [0.043, 0.43, 4.1, 33], "900 K": [0.04, 0.4, 3.9, 32]}, "c": {"300 K": [0.04, 0.41, 4.5, 38], "600 K": [0.043, 0.43, 4.4, 37], "900 K": [0.042, 0.42, 4.2, 36]}}, "undoped_seebeck_coefficient_microvolt_per_K": {"900 K": -348}, "undoped_seebeck_coefficient_with_scattering_by_density_of_states_microvolt_per_K": {"900 K": -678}, "undoped_seebeck_coefficient_by_axis_microvolt_per_K": {"a": {"900 K": -429}, "c": {"900 K": -83}}, "undoped_conductivity_over_relaxation_time_1e18_per_ohm_m_s": {"900 K": 0.0017}, "undoped_conductivity_over_relaxation_time_by_axis_1e18_per_ohm_m_s": {"a": {"900 K": 0.0019}, "c": {"900 K": 0.0012}}, "undoped_carriers_of_each_sign_per_cm3": {"900 K": 1.1e+16}, "fermi_level_below_the_valence_band_top_eV": {"300 K": [-0.07, 0.0, 0.1, 0.39], "600 K": [-0.2, -0.08, 0.07, 0.38], "900 K": [-0.35, -0.17, 0.03, 0.36]}, "conductivity_mass_in_electron_masses": {"300 K": [0.62, 0.63, 0.65, 0.79], "600 K": [0.65, 0.66, 0.67, 0.81], "900 K": [0.69, 0.69, 0.7, 0.85]}, "seebeck_mass_in_electron_masses": {"300 K": [0.8, 0.82, 0.88, 0.92], "600 K": [0.86, 0.86, 0.88, 0.91], "900 K": [0.88, 0.88, 0.88, 0.89]}, "highest_power_factor_over_relaxation_time_1e10_W_per_m_K2_s": {"300 K": 5.4, "600 K": 15, "900 K": 25}, "doping_at_that_power_factor_per_cm3": {"300 K": 7e+19, "600 K": 2e+20, "900 K": 3e+20}, "seebeck_coefficient_at_that_power_factor_microvolt_per_K": {"300 K": 129, "600 K": 138, "900 K": 144}, "gap_of_these_bands_eV": 1.25}, "structure": {"cell": {"a": 7.488, "c": 21.419}, "sites": [["Zn", "9b", 0.0026, 0.3141, 0], ["In", "3a", 0, 0, 0.1635], ["In", "3a", 0, 0, 0.4965], ["Te", "3a", 0, 0, 0.2959], ["Te", "3a", 0, 0, 0.6279], ["Te", "3a", 0, 0, 0.949], ["Te", "9b", 0.0006, 0.296, 0.7892]], "relaxed_in": "r²SCAN+rVV10", "starting_structure": "a calculated one, made by putting other elements into a structure from the Materials Project or the Crystallography Open Database and relaxing it with the learned potential PET-OMat"}, "ground_state": {"method": "r²SCAN+rVV10", "program": "dft", "energy_above_hull_meV_per_atom": 19, "magnetic_order": "none"}, "notes_on_the_results": {"notes": ["The bands are r²SCAN's, corrected by a fit to HSE06's own levels at 34 k-points. Near the edges the fit misses a point that is left out of it by about 1 meV, on average.", "The bands have a gap of 1.25 eV, against a gap of 0.97 eV in r²SCAN with spin–orbit coupling.", "Within 0.3 eV of their top, the valence bands have maxima at Γ (one valley) and at Γ (one valley, 0.03 eV lower).", "The undoped values hang on the gap, and the coefficient above all on the assumption that electrons and holes have the same relaxation time. At 900 K they hold only for a perfect crystal, since a real one's defects can outnumber so few carriers. At 300 and 600 K the gap is too wide for the sums to give them."]}, "run_times": {"this_property": ["r²SCAN single point, 2 runs (11 atoms): 9 s (3×3×3 k-mesh) and 26 s (5×5×5 k-mesh) on 4 vCPUs (AMD EPYC).", "r²SCAN single point with band energies, 2 runs (11 atoms, 3×3×3 k-mesh): 11 s (bands at 3 k-points) and 29 s (bands at 50 k-points) on 4 vCPUs (AMD EPYC).", "r²SCAN+SOC single point with band energies, 8 runs (11 atoms, 3×3×3 k-mesh): from 10 s (bands at 3 k-points) to 70 s (bands at 56 k-points) on 16 vCPUs, summing to 3.4 min.", "Gaussian-process model of a hybrid's correction to the bands, 3 runs: 1 s each on 4 vCPUs (Intel Xeon), summing to 3 s.", "HSE06+SOC single point with band energies, 3 runs (11 atoms, 16 k-points, light settings): from 2.4 min (bands at 9 k-points) to 4.5 min (bands at 12 k-points) on 32 vCPUs (AMD EPYC), summing to 9.9 min.", "BoltzTraP2, band interpolation and Boltzmann transport (11 atoms, 14 bands, 116 irreducible k-points): 10 s on 4 vCPUs (Intel Xeon).", "BoltzTraP2, band interpolation and search for valleys (11 atoms, 14 bands, 116 irreducible k-points): 6 s on 4 vCPUs (Intel Xeon).", "Together these used 6.3 vCPU-hours."]}}